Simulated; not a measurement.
{"formula": "Zr5Al3", "space_group": "P6_3/mcm", "property": "Bader charges", "method": {"name": "r²SCAN, with Bader's analysis of the density", "program": "our DFT code", "known_error": "In our tests on over 100 crystals, our DFT code's and VASP's mean charges of an element differed by 0.01 e in the median, and by about 0.3 e at most, in perchlorates, where our DFT code's match a calculation with all the electrons."}, "notes": ["Sites are numbered by element in the order of the structure's list, and are given only where an element's atoms differ by 0.05 e or more.", "A Bader charge is not an oxidation state: in a salt it's usually smaller, and in an alloy it also counts how the atoms share the space.", "Our own script averages the atoms' charges, and gives any maximum of the density on a bond between two like atoms of a non-metal or metalloid to those atoms.", "Electrons between the atoms, as in an electride, count as an atom's unless the density has a maximum there.", "The remaining notes are on the crystal's structure and ground state.", "A real form can lie above another if it is made at high pressure or temperature. DFT can also misrank two forms, as r²SCAN puts rutile above anatase, and hcp Co above bcc."], "caution": "The crystal's structure or ground state is in some doubt; see the notes after the results.", "values": {"mean_charges_e": {"Zr": 0.85, "Al": -1.41}, "charges_of_unlike_sites_e": {"Zr1": 0.71, "Zr2": 0.94}, "mean_basin_volumes_Å3": {"Zr": 18.9, "Al": 24.1}}, "structure": {"cell": {"a": 8.322, "c": 5.56}, "sites": [["Zr", "4d", "1/3", "2/3", 0], ["Zr", "6g", 0.2395, 0, 0.25], ["Al", "6g", 0.6071, 0, 0.25]], "relaxed_in": "r²SCAN", "starting_structure": "a calculated one from the Materials Project"}, "ground_state": {"method": "r²SCAN", "program": "our DFT code", "energy_above_hull_meV_per_atom": 61, "magnetic_order": "antiferromagnetic", "kind_of_order_is_decided_in_this_method": false}, "notes_on_the_results": {"notes": ["The remaining notes are on the crystal's structure and ground state.", "Another structure of this formula, one from the Materials Project in space group I4/mcm, lies 38 meV per atom below the crystal.", "The magnetic order is undecided, since the lowest states are too close to rank with confidence. Only some starts reach its moments, and DFT often gives such a metal moments that the real one lacks, so this one's may not be real."]}, "run_times": {"this_property": ["Our DFT code, r²SCAN single point with Bader charges (32 atoms, 180 k-points, spin-polarised): 90 s on 16 vCPUs (AMD EPYC)."]}}